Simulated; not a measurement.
{"formula": "Ra2NiPaO6", "space_group": "Fm-3m", "property": "band gap", "method": {"name": "HSE06, without phonons or spin–orbit coupling", "program": "dft"}, "notes": ["HSE06 exaggerates a metal's splitting of the spins, and can make a half-metal of one that really has no such gap, or no moments.", "The calculation keeps the crystal's symmetry, so it could miss a gap that needs orbitals or charges to order, or atoms to pair.", "The remaining notes are on the crystal's structure and ground state.", "Nearly all the compounds of Ra from which the hull is built are copies of like elements' compounds, so a missing competing phase is likelier than usual.", "Few compounds of Pa have been made, so a missing competing phase is likelier than usual.", "r²SCAN+U can choose the wrong magnetic order, or give one to a crystal that really has none."], "caution": "Some of these results are doubtful; see the notes after them.", "structure": {"cell": {"a": 8.451}, "sites": [["Ra", "8c", 0.25, 0.25, 0.25], ["Ni", "4a", 0, 0, 0], ["Pa", "4b", 0.5, 0.5, 0.5], ["O", "24e", 0.2448, 0, 0]], "relaxed_in": "r²SCAN+U (U = 2.4 eV on Ni)", "starting_structure": "a guess, made by putting other elements into another crystal's structure, with its cell estimated from like compounds, by learned potentials and a fit to DFT's volumes"}, "values": {"band_gap_eV": 0.0, "gap_of_one_spin_eV": 5.02, "sizes_of_the_largest_moments_within_atomic_spheres_μB": {"Ni": 1.44}}, "ground_state": {"method": "r²SCAN+U", "program": "dft", "energy_above_hull_meV_per_atom": 7, "band_gap_eV": 0.0, "band_gap_with_spin_orbit_eV": 0.0, "magnetic_order": "ferromagnetic"}, "notes_on_the_results": {"notes": ["It is a half-metal in HSE06: the minority spin has a gap of 5.02 eV, with the Fermi level about 1.1 eV above the gap's lower edge.", "In r²SCAN+U it is a half-metal too.", "The remaining notes are on the crystal's structure and ground state.", "The crystal comes out as a metal with its U, which suits insulators: a U favours moments, and an order of charges or orbitals that would open a gap can be missed."], "on_the_method": {"known_error": "In our tests HSE06 and r²SCAN disagreed on which magnets are half-metals, as on Co₂MnSi and Co₂FeSi, and we have no test of one spin's gap against measurement."}}, "run_times": {"this_property": ["HSE06 single point with band energies, 3 runs (10 atoms, 5×5×5 k-mesh, bands at 7 k-points, spin-polarised): 5.7 to 8.3 min each on 32 vCPUs, summing to 20 min.", "PBEsol+U single point, 3 runs (10 atoms, 16 k-points, spin-polarised): 6 to 8 s each on 4 vCPUs (Intel Xeon), summing to 22 s.", "PBEsol+U search for the lowest filling of the orbitals (10 atoms, 16 k-points, spin-polarised, light settings): 12 s on 4 vCPUs (Intel Xeon).", "Together these used 11 vCPU-hours."]}}